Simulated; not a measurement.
{"formula": "C12OBr10", "space_group": "P-1", "property": "Bader charges", "method": {"name": "r²SCAN+rVV10, with Bader's analysis of the density", "program": "our DFT code", "known_error": "In our tests on over 100 crystals, our DFT code's and VASP's mean charges of an element differed by 0.01 e in the median, and by about 0.3 e at most, in perchlorates, where our DFT code's match a calculation with all the electrons."}, "notes": ["Sites are numbered by element in the order of the structure's list, and are given only where an element's atoms differ by 0.05 e or more.", "A Bader charge is not an oxidation state: in a salt it's usually smaller, and in an alloy it also counts how the atoms share the space.", "Our own script averages the atoms' charges, and gives any maximum of the density on a bond between two like atoms of a non-metal or metalloid to those atoms.", "The remaining notes are on the crystal's structure and ground state.", "In a crystal of molecules, the gap in r²SCAN+rVV10 was typically 35 to 45% narrower than by G₀W₀ in our tests."], "structure": {"cell": {"a": 8.23, "b": 8.922, "c": 14.31, "alpha": 80.16, "beta": 84.18, "gamma": 63.39}, "sites": [["C", "2i", 0.0063, 0.257, 0.3905], ["C", "2i", 0.0297, 0.6358, 0.1427], ["C", "2i", 0.0365, 0.3587, 0.182], ["C", "2i", 0.0415, 0.2069, 0.4874], ["C", "2i", 0.1125, 0.5891, 0.875], ["C", "2i", 0.1133, 0.4681, 0.1869], ["C", "2i", 0.1277, 0.3086, 0.9088], ["C", "2i", 0.1275, 0.1606, 0.3242], ["C", "2i", 0.1903, 0.0552, 0.5185], ["C", "2i", 0.1968, 0.4223, 0.9191], ["C", "2i", 0.2769, 0.0092, 0.3555], ["C", "2i", 0.3077, 0.9553, 0.4522], ["O", "2i", 0.105, 0.1967, 0.2282], ["Br", "2i", 0.1118, 0.6555, 0.4233], ["Br", "2i", 0.128, 0.7846, 0.1543], ["Br", "2i", 0.2002, 0.7478, 0.8826], ["Br", "2i", 0.2093, 0.5509, 0.6479], ["Br", "2i", 0.232, 0.9855, 0.649], ["Br", "2i", 0.2476, 0.0818, 0.9656], ["Br", "2i", 0.3298, 0.3844, 0.2531], ["Br", "2i", 0.4076, 0.3517, 0.9878], ["Br", "2i", 0.4328, 0.8843, 0.2624], ["Br", "2i", 0.4914, 0.2485, 0.5073]], "relaxed_in": "r²SCAN+rVV10", "starting_structure": "a measured one from the Crystallography Open Database"}, "values": {"mean_charges_e": {"C": 0.09, "O": -1.19, "Br": 0.0}, "charges_of_unlike_sites_e": {"C1": -0.01, "C2": 0.0, "C3": 0.61, "C4": -0.01, "C5": -0.01, "C6": -0.01, "C7": -0.01, "C8": 0.6, "C9": 0.0, "C10": -0.01, "C11": 0.0, "C12": 0.0}, "mean_basin_volumes_Å3": {"C": 9.3, "O": 12.9, "Br": 33.4}}, "ground_state": {"method": "r²SCAN+rVV10", "program": "our DFT code", "energy_above_hull_meV_per_atom": 264, "magnetic_order": "none"}, "run_times": {"this_property": ["Our DFT code, r²SCAN+rVV10 single point with Bader charges (46 atoms, 60 k-points): 1.7 min on 16 vCPUs (Intel Xeon)."]}}